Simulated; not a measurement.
{"formula": "B4C", "space_group": "Cm", "property": "the elastic constants, and the bulk, shear and Young's moduli", "method": {"name": "small strains, starting from the crystal as relaxed in rVV10", "program": "VASP 6.6.1", "run_in": "rVV10", "as_run": ["VASP strained the relaxed crystal, in rVV10."], "by_quantity": ["elastic constant C₁₁, elastic constant C₁₂, elastic constant C₁₃, elastic constant C₃₃, elastic constant C₄₄, elastic constant C₆₆: rVV10; in the model cell's axes, which needn't be the real crystal's"], "in_general": "The cell is strained slightly along each independent direction, its atoms are relaxed, and the elastic constants are read from the stresses, in the ground state's own method and magnetic order. The moduli are Hill's means for a dense polycrystal at 0 K. They say how a perfect crystal gives at first, and nothing of when it yields or breaks. Our DFT code, VASP or ABINIT gives the forces and stresses, and our own scripts fit the constants to them. Outside our DFT code they also relax the atoms, and they correct VASP's stress for its cutoff.", "caveats": ["Real boron carbide has mostly B₁₁C icosahedra and C–B–C chains, and is rhombohedral because the C takes different places in different icosahedra. In this ordered monoclinic model it always takes the same."]}, "notes": ["VASP strained the relaxed crystal, in rVV10."], "structure": {"cell": {"a": 8.776, "b": 5.615, "c": 5.066, "beta": 118.84}, "sites": [["B", "2a", 0, 0, 0], ["B", "2a", 0.1855, 0, 0.656], ["B", "2a", 0.3836, 0, 0.6309], ["B", "2a", 0.694, 0, 0.8091], ["B", "4b", 0.0249, 0.1623, 0.3237], ["B", "4b", 0.1328, 0.2564, 0.1189], ["B", "4b", 0.2511, 0.2539, 0.5136], ["B", "4b", 0.3571, 0.161, 0.3046], ["C", "2a", 0.1965, 0, 0.9934], ["C", "2a", 0.5733, 0, 0.9239], ["C", "2a", 0.817, 0, 0.7008]], "relaxed_in": "rVV10", "starting_structure": "a calculated one from the Materials Project"}, "values": {"bulk_modulus_in_GPa": 236, "shear_modulus_in_GPa": 203, "Young's_modulus_in_GPa": 474}, "notes_on_the_results": {"notes": ["Elastic constants in GPa (atoms relaxed under strains of about 1%, x along a and y in the plane of a and b): C₁₁ = 502, C₁₂ = 92.2, C₁₃ = 90.6, C₂₂ = 546, C₂₃ = 84.6, C₃₃ = 548, C₄₄ = 208, C₅₅ = 197, C₆₆ = 187, C₁₅ = −32.1, C₂₅ = 42.7, C₃₅ = 35.1, C₄₆ = 32.9.", "A polycrystal, by Hill's mean: bulk modulus 236 GPa, shear modulus 203 GPa, Young's modulus 474 GPa, Poisson's ratio 0.17."]}, "run_times": {"this_calculation": ["The learned potential PET-OMat, finite-difference Hessian to precondition DFT's relaxation, 9 runs (15 atoms): 11 to 18 s each on 4 vCPUs, summing to 2.4 min.", "VASP, rVV10 relaxation in a fixed cell for the elastic constants, 9 runs (15 atoms, 180 k-points): from 58 s (2 steps) to 2.7 min (4 steps) on 32 vCPUs, summing to 18 min.", "Together these used 9.6 vCPU-hours."]}}